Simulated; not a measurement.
{"formula": "BaPdTeO6", "space_group": "P312", "property": "point defect", "of": {"defect": "Pd on Ba's site"}, "method": {"name": "HSE06 supercell at one k-point, with the atoms held where r²SCAN left them after a search in PBEsol, and corrected for its size", "program": "VASP 6.6.1, with our DFT code for the band gap and the permittivities, and pydefect 0.10.1 for the correction"}, "notes": ["Charges from +4 to −2 were calculated, in a supercell of 72 atoms whose images lie 10.4 Å apart. There, at one mean-value k-point, away from Γ, VASP relaxed 28 defect structures with PBEsol, and then, with r²SCAN, the best at each charge that the defect held. A relaxation stops, often at its first step in the second functional, once it is predicted to gain under 4 meV more in the first or 8 meV in the second, and that gain is counted. One that runs out of steps may have up to 50 meV left. The size correction (after Kumagai and Oba) uses a static permittivity of 7.7 to 11.4 by axis.", "The remaining notes are on the crystal's structure and ground state.", "In our tests on compounds of Rh, Ir, Pd, Pt or Au with oxygen or a halogen, the gap in r²SCAN was typically 30 to 50% narrower than HSE06's, which may itself be too wide."], "caution": "Some of these results are doubtful; see the notes after them.", "values": {"stable_charges": null, "transition_levels": null}, "structure": {"cell": {"a": 5.22, "c": 5.841}, "sites": [["Ba", "1a", 0, 0, 0], ["Pd", "1d", "1/3", "2/3", 0.5], ["Te", "1f", "2/3", "1/3", 0.5], ["O", "6l", 0.3798, 0.0095, 0.6873]], "relaxed_in": "r²SCAN", "starting_structure": "a calculated one from the Alexandria database"}, "ground_state": {"method": "r²SCAN", "program": "our DFT code", "energy_above_hull_meV_per_atom": 0, "magnetic_order": "none"}, "notes_on_the_results": {"notes": ["VASP then ran HSE06 on six of the defect's structures and on the perfect cell, with the atoms held. Those are the states that were stable in r²SCAN or might become so, with any other spin that lay lowest in PBEsol but that neither of the two could hold, and the hybrid hasn't tested any other charge. The valence-band top is the perfect cell's highest level, moved by r²SCAN's step from its k-point to the true top, and the gap of 3.3 eV is HSE06's by our DFT code. These values leave out spin–orbit coupling, which narrows the ground state's gap by 0.05 eV.", "Its levels in HSE06 aren't settled, since not every run finished soundly.", "Counting from the valence-band top, the study from r²SCAN's energies, in the same gap, has (+2/0) at 0.60 eV; (0/−1) at 2.38 eV; (−1/−2) at 2.99 eV. Not all of that study's levels are settled.", "These further numbers aren't settled. By HSE06's own states, at +1, 0, −1 and −2, (+1/0) lies 0.39 eV above the valence-band top, and (0/−1) lies 0.95 eV below the conduction-band bottom. The energy of so spread a hole depends on the cell. At its one k-point, the perfect crystal's highest filled level lies 0.06 eV below the valence-band top, and the hole gains up to 0.12 eV by exchange with itself."], "on_the_method": {"known_error": "This sort of defect wasn't checked systematically, but donors' levels deeper than 0.1 eV were 0.3 eV from measured ones on average, and anion vacancies' 0.5 eV."}}, "run_times": {"this_property": ["Our DFT code, r²SCAN single point (9 atoms, 81 k-points): 12 s on 4 vCPUs (Intel Xeon).", "Our DFT code, HSE06 single point with band energies (9 atoms, 81 k-points, bands at 1 k-point): 19 s on 16 vCPUs (AMD EPYC).", "Our DFT code, r²SCAN single point with band energies (9 atoms, 180 k-points, bands at 4 k-points): 16 s on 4 vCPUs (Intel Xeon).", "Our DFT code, r²SCAN DFPT Γ-point phonons, permittivity and Born charges with their ground state (9 atoms, 5×5×5 k-mesh, further k-points of its own for the field's response): 25 s on 16 vCPUs (AMD EPYC).", "pydefect, finite-size charge corrections, 33 runs: 2 s each on 4 vCPUs, summing to 66 s.", "Its runs, timed or not, include those on the perfect crystal, and the semilocal search for the defect's structures."]}}